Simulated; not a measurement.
{"material": "V₃Rh on Si(110)", "family": "metallic compounds on silicon and germanium", "design": {"semiconductor": "Si", "face": "(110)", "contact": "V3Rh"}, "name": "V₃Rh on Si(110)", "semiconductor": "Si", "semiconductor_face": "(110)", "contact": "V3Rh", "contact_structure": "relaxed from COD 1538188", "contact_space_group": "Pm-3n", "spin": "none, so any magnetic order is left out", "terminating_element": null, "segregated_element": null, "method": "Periodic cells of alternating semiconductor and contact, each with two interfaces and its own orientation of the contact, which takes the strain. The learned potential PET-MAD chose each cell's endings and arrangement. Our DFT code then relaxed all but the semiconductor's middle in r²SCAN (PAW, 480 eV). A barrier joins r²SCAN's Fermi level to the bulk's HSE06 band edges through the electrostatic potential in that middle, with spin–orbit coupling in the valence edge. It and the interface energy are means of the cell's two interfaces. The interface energy is against the bulk semiconductor and the strained contact, whose strain energy is the learned potential's, at the chemical potentials given, which are in the middle of any range that is left free, and against the pure element for any added atoms. That with no reservoir has each cell at the potentials that favour it least, of those that the two crystals allow. A relaxation has settled once its forces are under 0.12 eV/Å and the next step promises under 0.03 eV, or once they are under 0.35 eV/Å and two steps have gained under 0.03 eV.", "check_against_measurements": {"summary": "This method failed its comparison with measurements on such contacts. Against published barriers of 12 compound contacts on Si and Ge, half of them sputtered nitrides and most with one reading, it was 0.30 eV off (root mean square). The difference between two contacts was 0.36 eV off, which is worse than the 0.26 eV of predicting none, and had the right sign in only 7 of 18 pairs that differ by 0.2 eV or more. Three of the nitrides, including the worst miss, had an amorphous layer at the interface, which the calculation lacks, but it fails without them too. SiGe and interface energies are unchecked. So these values are this method's, and aren't known to be a real contact's.", "properties": {}}, "notes": ["every interface is clean and at 0 K; the search lets the outer 3 to 4 Å of each crystal mix, which for a reactive metal can take up most or all of the contact, as that may be only 11 Å thick", "the search is short and can miss the lowest arrangement, and the barriers have no image lowering or band bending", "the k-mesh is shifted to leave out the zone's centre, so states at a band's very edge aren't sampled; a negative barrier means that the Fermi level lies in the band, and its size is rough", "VASP supplied the band edges' small steps from the k-mesh to the true extrema, and the spin–orbit shift"], "caution": "Some of these results are doubtful; see the notes after them.", "electron_barrier_eV": 0.6, "hole_barrier_eV": 0.52, "hse06_band_gap_eV": 1.12, "interface_energy_J_per_m2": 0.34, "interface_energy_with_no_reservoir_J_per_m2": 1.02, "values_are": "means over the cells", "cells_without_a_result": 0, "barrier_standard_error_eV": 0.14, "barrier_standard_error_is": "from the 0.14 eV by which such a contact's cells usually scatter", "chemical_potentials_against_the_elements_eV": {"Si": 0.0, "V": -0.24, "Rh": -0.73}, "cells": [{"contact_face": "(110)", "contact_strains_percent": [-0.8, -0.8], "area_angstrom2": 62.8, "formula": "Rh23Si78V47", "electron_barrier_eV": 0.6, "hole_barrier_eV": 0.52, "interface_energy_J_per_m2": 0.34, "rough_electron_barriers_at_the_semiconductors_upper_and_lower_faces_from_the_field_in_its_middle_eV": [0.68, 0.52], "depth_of_the_deepest_atom_whose_bonding_differs_from_the_bulks_angstrom": 3.8, "k_mesh": [4, 4, 1], "largest_force_eV_per_angstrom": 0.061, "relaxation_settled": true, "thickest_mixed_layer_angstrom": 1.9, "contact_atoms": 70, "contact_atoms_over_3.6_angstrom_from_the_semiconductors": 40, "structure_from_the_learned_potential": {"lattice_angstrom": [[3.846, 5.44, 0.0], [-7.693, 5.44, 0.0], [3.345, -1.299, 38.74]], "species": ["V", "V", "V", "V", "V", "V", "V", "V", "V", "V", "V", "V", "Rh", "Rh", "Rh", "Rh", "Si", "Si", "Si", "Si", "Si", "Si", "Rh", "Rh", "Si", "Si", "Si", "Si", "Si", "Si", "Si", "Si", "Si", "Si", "Si", "Si", "Si", "Si", "Si", "Si", "Si", "Si", "Si", "Si", "Si", "Si", "Si", "Si", "Si", "Si", "Si", "Si", "Si", "Si", "Si", "Si", "Si", "Si", "Si", "Si", "Si", "Si", "Si", "Si", "Si", "Si", "Si", "Si", "Si", "Si", "Si", "Si", "Si", "Si", "Si", "Si", "Si", "Si", "Si", "Si", "Si", "Si", "Si", "Si", "Si", "Si", "Si", "Si", "Si", "Si", "Si", "Si", "Rh", "Si", "Si", "Si", "Rh", "Rh", "Rh", "Rh", "V", "V", "Si", "V", "V", "V", "V", "V", "V", "V", "V", "V", "Rh", "Rh", "Rh", "Rh", "V", "V", "V", "V", "V", "V", "V", "V", "V", "V", "V", "V", "Rh", "Rh", "Rh", "Rh", "V", "V", "V", "V", "V", "V", "V", "V", "V", "V", "V", "V", "Rh", "Rh", "Rh", "Rh"], "cartesian_positions_angstrom": [[-4.553, 4.254, -15.316], [-5.52, 6.97, -15.322], [-0.721, 1.53, -15.295], [-1.653, 4.293, -15.208], [-3.11, 8.322, -14.54], [2.658, 4.228, -14.47], [0.719, 5.623, -14.424], [-1.191, 6.947, -14.394], [0.224, 2.93, -13.738], [-3.529, 5.628, -13.697], [-6.478, 5.596, -13.704], [-2.676, 2.877, -13.64], [-1.304, 9.069, -12.789], [-4.889, 7.575, -12.795], [-1.144, 0.846, -12.754], [-1.179, 4.918, -12.427], [1.233, 4.51, -12.197], [-2.453, 7.139, -12.077], [-3.701, 9.541, -12.034], [0.878, 1.652, -11.589], [-3.366, 4.233, -11.471], [-1.33, 2.826, -11.376], [0.278, 7.11, -11.32], [2.273, 3.505, -10.386], [0.116, 5.117, -9.96], [-1.773, 6.843, -9.776], [3.694, 5.339, -9.606], [-5.741, 6.598, -9.54], [-1.901, 1.507, -9.525], [-3.677, 5.428, -9.512], [-0.001, 4.115, -7.768], [-1.879, 8.16, -7.782], [1.876, 2.69, -7.721], [-3.853, 9.447, -7.687], [-3.83, 4.099, -7.617], [-1.922, 2.776, -7.587], [-1.91, 6.824, -5.811], [-5.786, 6.789, -5.76], [-1.903, 1.345, -5.741], [-3.842, 5.475, -5.736], [0.002, -0.03, -5.771], [0.006, 5.45, -5.802], [-3.846, 4.08, -3.846], [-3.846, 9.519, -3.846], [0.0, 4.08, -3.846], [-1.923, 8.159, -3.846], [1.923, 2.72, -3.846], [-1.923, 2.72, -3.846], [-1.923, 6.8, -1.923], [-5.77, 6.8, -1.923], [-1.923, 1.36, -1.923], [-3.846, 5.44, -1.923], [0.0, 0.0, -1.923], [0.0, 5.44, -1.923], [-3.846, 4.08, 0.0], [-3.846, 9.519, 0.0], [0.0, 4.08, 0.0], [-1.923, 8.159, 0.0], [1.923, 2.72, 0.0], [-1.923, 2.72, 0.0], [-1.923, 6.8, 1.923], [-5.77, 6.8, 1.923], [-1.923, 1.36, 1.923], [-3.846, 5.44, 1.923], [0.0, 0.0, 1.923], [0.0, 5.44, 1.923], [-3.846, 4.08, 3.846], [-3.846, 9.519, 3.846], [0.0, 4.08, 3.846], [-1.923, 8.159, 3.846], [1.923, 2.72, 3.846], [-1.923, 2.72, 3.846], [-1.908, 6.784, 5.745], [-5.774, 6.794, 5.771], [-1.943, 1.383, 5.823], [-3.84, 5.441, 5.777], [-0.02, 0.026, 5.722], [0.002, 5.417, 5.795], [-3.862, 9.49, 7.568], [-1.917, 8.19, 7.618], [-3.833, 4.078, 7.707], [1.91, 2.722, 7.693], [-0.021, 4.061, 7.744], [-1.936, 2.68, 7.838], [3.824, 5.467, 9.383], [-1.85, 6.818, 9.518], [-5.772, 6.783, 9.611], [-3.739, 5.396, 9.668], [0.052, 5.413, 9.689], [-1.89, 1.395, 9.881], [-3.775, 9.588, 11.272], [-1.725, 8.29, 11.314], [-4.14, 7.102, 11.437], [-0.324, 4.12, 11.666], [-3.13, 4.397, 11.746], [0.93, 1.716, 11.837], [-1.651, 2.252, 12.167], [-1.582, 6.195, 12.428], [-5.571, 4.957, 12.436], [1.984, 3.749, 12.53], [-0.332, 0.29, 13.36], [-0.173, 8.275, 13.367], [0.662, 5.645, 13.384], [-3.15, 8.347, 13.452], [-3.595, 5.65, 14.071], [-1.728, 4.245, 14.116], [-5.533, 7.028, 14.123], [0.17, 2.903, 14.173], [-5.999, 4.335, 14.967], [-1.19, 6.993, 14.97], [-2.122, 1.657, 14.996], [2.609, 4.341, 15.004], [0.219, 4.982, 15.798], [-3.61, 7.714, 15.864], [-3.626, 3.638, 15.856], [0.249, 0.906, 15.876], [-2.187, 5.682, 16.654], [1.694, 2.953, 16.67], [-1.208, 2.961, 16.709], [-5.053, 5.674, 16.649], [2.154, 5.674, 17.519], [-1.692, 8.39, 17.518], [0.232, 7.036, 17.512], [-3.614, 9.748, 17.526], [-3.142, 4.313, 18.377], [0.716, 1.587, 18.387], [-0.243, 4.32, 18.333], [-4.092, 7.04, 18.392], [-1.689, 2.276, 19.216], [-5.539, 4.996, 19.206], [-1.69, 6.353, 19.202], [2.155, 3.637, 19.222], [-4.092, 2.96, 20.033], [-0.244, 0.24, 20.052], [0.718, 5.681, 20.046], [-3.136, 8.391, 20.04], [0.239, 2.954, 20.904], [-3.622, 5.675, 20.893], [-1.688, 4.314, 20.889], [-5.545, 7.038, 20.917], [-1.22, 7.023, 21.74], [2.64, 4.319, 21.778], [-2.162, 1.603, 21.758], [-6.021, 4.318, 21.757], [0.239, 4.985, 22.555], [-3.622, 7.718, 22.552], [-3.62, 3.642, 22.552], [0.232, 0.929, 22.598]]}, "structure_relaxed_in_r2scan": {"lattice_angstrom": [[3.846, 5.44, 0.0], [-7.693, 5.44, 0.0], [3.365, -1.308, 38.766]], "species": ["V", "V", "V", "V", "V", "V", "V", "V", "V", "V", "V", "V", "Rh", "Rh", "Rh", "Rh", "Si", "Si", "Si", "Si", "Si", "Si", "Rh", "Rh", "Si", "Si", "Si", "Si", "Si", "Si", "Si", "Si", "Si", "Si", "Si", "Si", "Si", "Si", "Si", "Si", "Si", "Si", "Si", "Si", "Si", "Si", "Si", "Si", "Si", "Si", "Si", "Si", "Si", "Si", "Si", "Si", "Si", "Si", "Si", "Si", "Si", "Si", "Si", "Si", "Si", "Si", "Si", "Si", "Si", "Si", "Si", "Si", "Si", "Si", "Si", "Si", "Si", "Si", "Si", "Si", "Si", "Si", "Si", "Si", "Si", "Si", "Si", "Si", "Si", "Si", "Si", "Si", "Rh", "Si", "Si", "Si", "Rh", "Rh", "Rh", "Rh", "V", "V", "Si", "V", "V", "V", "V", "V", "V", "V", "V", "V", "Rh", "Rh", "Rh", "Rh", "V", "V", "V", "V", "V", "V", "V", "V", "V", "V", "V", "V", "Rh", "Rh", "Rh", "Rh", "V", "V", "V", "V", "V", "V", "V", "V", "V", "V", "V", "V", "Rh", "Rh", "Rh", "Rh"], "cartesian_positions_angstrom": [[-4.58, 4.257, -15.342], [-5.529, 6.985, -15.313], [-0.736, 1.541, -15.341], [-1.678, 4.287, -15.244], [-3.129, 8.31, -14.503], [2.634, 4.226, -14.448], [0.69, 5.618, -14.426], [-1.216, 6.944, -14.408], [0.229, 2.921, -13.748], [-3.564, 5.658, -13.701], [-6.51, 5.569, -13.706], [-2.73, 2.846, -13.665], [-1.29, 9.081, -12.837], [-4.882, 7.581, -12.746], [-1.155, 0.875, -12.816], [-1.228, 4.911, -12.481], [1.209, 4.526, -12.184], [-2.453, 7.143, -12.082], [-3.724, 9.58, -11.97], [0.845, 1.696, -11.611], [-3.4, 4.252, -11.456], [-1.362, 2.846, -11.401], [0.259, 7.079, -11.285], [2.192, 3.464, -10.349], [0.026, 5.061, -10.001], [-1.767, 6.857, -9.752], [3.702, 5.305, -9.585], [-5.746, 6.582, -9.548], [-1.858, 1.504, -9.564], [-3.666, 5.443, -9.506], [0.006, 4.105, -7.77], [-1.873, 8.168, -7.761], [1.88, 2.682, -7.704], [-3.858, 9.436, -7.654], [-3.82, 4.101, -7.61], [-1.916, 2.757, -7.61], [-1.904, 6.824, -5.805], [-5.783, 6.781, -5.762], [-1.901, 1.348, -5.743], [-3.835, 5.47, -5.734], [0.003, -0.03, -5.763], [0.009, 5.45, -5.803], [-3.846, 4.08, -3.846], [-3.846, 9.519, -3.846], [0.0, 4.08, -3.846], [-1.923, 8.159, -3.846], [1.923, 2.72, -3.846], [-1.923, 2.72, -3.846], [-1.923, 6.8, -1.923], [-5.77, 6.8, -1.923], [-1.923, 1.36, -1.923], [-3.846, 5.44, -1.923], [0.0, 0.0, -1.923], [0.0, 5.44, -1.923], [-3.846, 4.08, 0.0], [-3.846, 9.519, 0.0], [0.0, 4.08, 0.0], [-1.923, 8.159, 0.0], [1.923, 2.72, 0.0], [-1.923, 2.72, 0.0], [-1.923, 6.8, 1.923], [-5.77, 6.8, 1.923], [-1.923, 1.36, 1.923], [-3.846, 5.44, 1.923], [0.0, 0.0, 1.923], [0.0, 5.44, 1.923], [-3.846, 4.08, 3.846], [-3.846, 9.519, 3.846], [0.0, 4.08, 3.846], [-1.923, 8.159, 3.846], [1.923, 2.72, 3.846], [-1.923, 2.72, 3.846], [-1.9, 6.789, 5.745], [-5.772, 6.8, 5.772], [-1.936, 1.38, 5.817], [-3.839, 5.455, 5.764], [-0.014, 0.025, 5.715], [0.008, 5.418, 5.792], [-3.855, 9.499, 7.558], [-1.906, 8.204, 7.61], [-3.812, 4.084, 7.67], [1.916, 2.73, 7.689], [-0.02, 4.063, 7.733], [-1.933, 2.676, 7.819], [3.822, 5.472, 9.381], [-1.843, 6.831, 9.51], [-5.756, 6.766, 9.582], [-3.737, 5.4, 9.628], [0.047, 5.417, 9.684], [-1.891, 1.406, 9.866], [-3.772, 9.618, 11.278], [-1.76, 8.288, 11.35], [-4.174, 7.086, 11.447], [-0.318, 4.12, 11.696], [-3.194, 4.436, 11.731], [0.983, 1.69, 11.853], [-1.678, 2.27, 12.139], [-1.572, 6.192, 12.431], [-5.587, 4.91, 12.536], [1.984, 3.751, 12.539], [-0.354, 0.318, 13.355], [-0.123, 8.281, 13.389], [0.69, 5.665, 13.385], [-3.19, 8.339, 13.522], [-3.609, 5.63, 14.098], [-1.731, 4.276, 14.118], [-5.539, 7.008, 14.162], [0.187, 2.899, 14.179], [-6.009, 4.332, 15.022], [-1.191, 6.978, 14.994], [-2.115, 1.669, 15.027], [2.589, 4.333, 15.022], [0.215, 4.977, 15.822], [-3.616, 7.699, 15.876], [-3.622, 3.63, 15.867], [0.232, 0.904, 15.872], [-2.194, 5.675, 16.671], [1.691, 2.933, 16.691], [-1.19, 2.979, 16.723], [-5.055, 5.669, 16.68], [2.152, 5.669, 17.522], [-1.688, 8.385, 17.525], [0.233, 7.032, 17.522], [-3.608, 9.744, 17.528], [-3.142, 4.308, 18.382], [0.716, 1.579, 18.39], [-0.25, 4.307, 18.352], [-4.083, 7.043, 18.402], [-1.683, 2.27, 19.228], [-5.54, 4.989, 19.231], [-1.686, 6.345, 19.223], [2.158, 3.634, 19.231], [-4.088, 2.952, 20.063], [-0.247, 0.233, 20.073], [0.723, 5.682, 20.068], [-3.135, 8.387, 20.067], [0.246, 2.948, 20.92], [-3.617, 5.668, 20.921], [-1.681, 4.306, 20.915], [-5.542, 7.036, 20.932], [-1.21, 7.031, 21.763], [2.645, 4.324, 21.794], [-2.169, 1.582, 21.774], [-6.023, 4.303, 21.777], [0.241, 4.986, 22.586], [-3.616, 7.717, 22.587], [-3.616, 3.629, 22.595], [0.23, 0.917, 22.617]]}}], "notes_on_the_results": {"notes": ["in its cell the two crystals have mixed, so the interface isn't abrupt: the barrier there is that of the mixed layer found, and not of the contact's own crystal and face, and the interface energy includes the heat of that reaction, as far as this thin cell and short search let it go", "the search could add or remove atoms at the chemical potentials given, as if from a reservoir, and the interface energy includes what that gained; had the two crystals been their only source, with pure elements left over, the same cells would give 1.02 J/m², or less if those elements reacted in turn"]}, "run_times": ["structure search with the learned potential PET-MAD (148 atoms): 868 s on 16 vCPUs (AMD EPYC).", "r²SCAN relaxation in our DFT code (148 atoms): 127 s on 16 vCPUs (AMD EPYC).", "r²SCAN single point in our DFT code (148 atoms): 904 s on 16 vCPUs (AMD EPYC)."]}